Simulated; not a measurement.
{"formula": "Ti5Al2Sn", "space_group": "I4/mcm", "property": "Mössbauer parameters", "of": {"nucleus": "119Sn"}, "method": {"name": "r²SCAN", "program": "dft", "known_error": "In our tests its isomer shifts missed 27 measured ones by 0.12 mm/s on average, and its splittings were typically a quarter off, and too large for tin(II)."}, "notes": ["The parameters are for atoms at rest. Velocities are for the γ ray of 23.87 keV. The splitting has the sign of eQVzz, for the excited level's tabulated quadrupole moment Q of −132 mb (Stone, IAEA, INDC(NDS)-0833, 2021).", "The hyperfine field rests on the calculated magnetic order, leaves out its orbital and dipolar parts, and isn't given as a value. At Sb in Pd₂MnSb it was 15% too large (Phys. Rev. C 13, OSTI 7362589).", "The isomer shift is against CaSnO₃ or SnO₂, from the density at the nucleus by a straight line that is fitted to the measured shifts of 27 sites. How well it ranks similar crystals hasn't been tested.", "Spin–orbit coupling is left out, which can move the gradients at and beside Sn. In our tests it moved some heavy elements' by next to nothing, and Bi's in Bi₂Se₃ by over half.", "The gradients are those of the magnetic state, whose order, uneven filling of the orbitals or slight distortion can give a site a gradient or an asymmetry that the structure's symmetry forbids.", "The remaining notes are on the crystal's structure and ground state.", "r²SCAN can give a metal moments that are too large, or that the real one lacks, and can choose the wrong order."], "caution": "The crystal's structure or ground state is in some doubt; see the notes after the results.", "values": {"sites": {"Sn": {"isomer_shift_mm_per_s": 1.65, "quadrupole_splitting_mm_per_s": -0.18, "Vzz_1e21_V_per_m2": 2.09, "asymmetry": 0.41, "Vzz_axis": "at right angles to c", "contact_hyperfine_field_T": null}}}, "structure": {"cell": {"a": 7.022, "c": 11.403}, "sites": [["Ti", "4c", 0, 0, 0], ["Ti", "16l", 0.1582, 0.6582, 0.155], ["Al", "8h", 0.3636, 0.8636, 0], ["Sn", "4a", 0, 0, 0.25]], "relaxed_in": "r²SCAN", "starting_structure": "a calculated one from the Alexandria database"}, "ground_state": {"method": "r²SCAN", "program": "dft", "energy_above_hull_meV_per_atom": 74, "magnetic_order": "ferrimagnetic", "kind_of_order_is_decided_in_this_method": false}, "notes_on_the_results": {"notes": ["At Sn the calculation gives a contact hyperfine field of −17.2 T, counted as positive along the crystal's net spin moment.", "By Löwdin's projections, Sn's valence shell holds 1.36 s and 3.36 p electrons, of which the p orbital along the axis of Vzz holds 1.11 electrons, and the two across it 1.12 each on average. These counts move charge from anions to cations, so they compare only between sites with like neighbours, and to about 0.03 electron. In our tests an imbalance of under 0.2 electron followed the gradient poorly. In a few test crystals an s electron was worth about +3.6 mm/s of shift, and a p electron −0.4.", "The remaining notes are on the crystal's structure and ground state.", "Another structure of this formula, one from Alexandria in space group I4/mmm, lies 62 meV per atom below the crystal.", "The magnetic order is undecided, since the lowest states are too close to rank with confidence.", "In its magnetic order, a distortion strains the crystal by up to 0.6% and shifts atoms by up to 0.07 Å, which is averaged out in the structure that is given."]}, "run_times": {"this_property": ["r²SCAN single point with electric field gradients, 2 runs (16 atoms, spin-polarised): 1.7 min (300 k-points) and 3.8 min (9×9×9 k-mesh) on 16 vCPUs (Intel Xeon).", "r²SCAN single point (16 atoms, 300 k-points, spin-polarised): 85 s on 16 vCPUs (Intel Xeon).", "Together these used 1.8 vCPU-hours."]}}